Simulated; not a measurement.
{"material": "amorphous Si₅₅H₃₁N₁₄ at 1.885 g/cm³", "family": "covalent amorphous films", "design": {"base": "Si", "second": "N", "second_percent": 14, "third": "H", "third_percent": 31, "fourth": null, "fourth_percent": 0, "packing": 82}, "nominal_atomic_percent": {"H": 31.0, "N": 14.0, "Si": 55.0}, "method": "One cell of this glass, which learned potentials quenched from the melt and DFT then relaxed. One cell's values scatter about the glass's. Springs hindered gas molecules from forming while it was hot, and where there is Si they also hinder any O from bonding to C or H. The density is an input. So fast a quench leaves far more dangling bonds than a real film has, and the composition may really crystallise or unmix. VASP then calculated the cells in r²SCAN+rVV10 at one k-point, without spin. A cell counts as relaxed if no force is over 0.15 eV/Å. A learned potential proposes how the ions follow a strain or a field, and directions in which it slides are pinned. That can leave one cell's modulus a fifth too high. The moduli are Voigt's averages, an upper bound. Neighbours are counted within 0.4 Å of the sum of their covalent radii but not across four-membered rings, and their means are over the atoms other than hydrogen. The mean bond length averages each kind of bond's median, and leaves out bonds to hydrogen. The formation energy is from the elements' crystals and molecules, whose runs had their own cutoff and k-meshes, with no correction. The electrons' responses are plain r²SCAN's. The spectrum is of independent electrons on a finer mesh, with the empty bands raised by HSE06's shift. The index is at 633 nm, from ε∞ in a finite field, with that spectrum's dispersion. A defect's absorption can pull a cell's index below √ε∞.", "check_against_measurements": {"summary": "Against measurements on deposited films, at their measured densities, this method's mean error, and its root-mean-square error in a change, were: Young's modulus 15% high and 31% (9 cases, and 4 with no value); index 31% high and 76% (10 cases, and 7 with no value); dielectric constant κ 4% low and 23% (13 cases, and 1 with no value). Over amorphous materials of all sorts, they were 1% high and 2% for 50 bond lengths, and 1% high and 13% for 53 coordination numbers. The index did no better than predicting no change. No formation energy or thermal conductivity was compared.", "properties": {"Young's modulus": {"bar": "missed, with an error in a change of 31%, against a bar of 22% and 143% for predicting no change", "least_change_taken_as_resolved": "37%"}, "dielectric constant κ": {"bar": "missed, with an error in a change of 23%, against a bar of 15% and 40% for predicting no change", "least_change_taken_as_resolved": "27%"}, "mean bond length": {"bar": "missed, with an error in a change of 2.7% among films, against a bar of 2% and 22% for predicting no change", "least_change_taken_as_resolved": "4%"}, "mean coordination number": {"bar": "missed, with an error in a change of 13% (15% among films), against a bar of 10% and 69% for predicting no change", "least_change_taken_as_resolved": "17%"}}, "failed": {"refractive index": "an error in a change of 76%, against a bar of 3.5% and 18% for predicting no change"}}, "atoms_in_the_cell": {"H": 40, "N": 18, "Si": 71}, "density_g_per_cm3": 1.885, "youngs_modulus_gpa": 66.082, "mean_coordination": 3.775, "mean_bond_length_angstrom": 2.167, "formation_energy_ev_per_atom": -0.112, "pressure_gpa": -1.372, "static_dielectric_constant": 8.55, "refractive_index": 2.881, "bulk_modulus_gpa": 40.137, "shear_modulus_gpa": 26.959, "electronic_dielectric_constant": 6.913, "hse06_gap_between_levels_at_gamma_ev": 0.968, "failures": [], "structure_from_the_learned_potential": {"cubic_cell_side_angstrom": 12.629, "positions_angstrom": {"H": [[3.761, 5.056, 2.813], [0.734, 11.416, 10.653], [12.459, 1.919, 1.502], [6.547, 2.643, 9.514], [3.563, 2.587, 12.152], [2.051, 0.806, 11.514], [9.239, 4.229, 10.979], [3.923, 10.176, 12.113], [0.484, 8.461, 0.213], [7.915, 1.561, 12.284], [9.604, 3.522, 1.043], [2.437, 5.038, 0.94], [7.35, 0.928, 4.738], [0.218, 4.246, 0.478], [0.245, 5.822, 9.515], [10.197, 6.854, 4.241], [1.249, 0.993, 8.579], [3.703, 3.055, 4.688], [5.801, 9.244, 10.297], [5.659, 5.486, 1.237], [2.727, 9.056, 11.014], [3.015, 3.119, 7.865], [10.572, 5.398, 10.005], [11.937, 8.476, 9.246], [0.825, 3.573, 8.342], [2.807, 4.706, 9.004], [6.234, 4.266, 4.526], [7.557, 3.739, 2.252], [8.411, 2.099, 10.436], [11.637, 10.72, 11.836], [12.52, 1.79, 4.434], [11.968, 12.158, 6.376], [3.383, 12.437, 10.19], [10.575, 2.04, 0.003], [4.431, 3.304, 9.981], [12.301, 0.695, 11.59], [11.891, 6.924, 11.524], [1.694, 2.859, 2.68], [10.084, 8.543, 5.808], [4.922, 0.739, 2.116]], "N": [[9.057, 1.673, 2.897], [10.909, 2.324, 10.081], [3.192, 2.372, 7.207], [9.456, 9.692, 10.824], [9.807, 4.406, 3.469], [0.329, 0.638, 8.827], [9.814, 0.171, 5.146], [8.958, 2.771, 5.638], [10.571, 1.491, 7.496], [11.141, 7.852, 9.324], [11.231, 11.122, 9.272], [1.391, 3.858, 5.524], [0.011, 3.174, 7.893], [7.874, 1.073, 7.781], [9.814, 12.532, 11.397], [12.095, 1.93, 5.342], [11.261, 4.55, 5.921], [8.863, 3.65, 8.402]], "Si": [[4.091, 9.743, 4.723], [8.737, 1.401, 4.585], [6.434, 1.387, 8.746], [5.619, 5.453, 5.195], [0.299, 11.584, 9.243], [0.226, 6.283, 2.954], [0.57, 10.646, 1.776], [4.703, 7.527, 7.797], [10.469, 5.997, 3.047], [10.938, 11.192, 2.338], [9.688, 4.301, 5.201], [9.872, 11.199, 4.451], [4.415, 1.179, 7.563], [11.481, 6.153, 9.118], [3.346, 8.174, 3.17], [9.422, 9.609, 1.492], [12.49, 3.382, 6.178], [0.936, 8.602, 3.037], [2.779, 1.419, 0.014], [1.006, 5.434, 0.915], [5.841, 7.851, 9.76], [4.736, 0.034, 5.591], [8.904, 6.261, 6.262], [2.604, 2.591, 5.585], [2.179, 10.684, 5.872], [3.899, 12.521, 1.434], [6.761, 11.257, 11.846], [7.946, 10.816, 3.172], [8.409, 0.17, 12.434], [8.982, 3.341, 2.36], [11.152, 0.716, 6.074], [0.471, 9.17, 5.292], [7.836, 7.141, 12.203], [3.644, 5.964, 3.993], [5.648, 6.664, 0.32], [3.944, 11.865, 8.926], [2.38, 7.663, 10.602], [7.345, 8.377, 2.918], [10.034, 10.542, 8.057], [9.351, 3.134, 10.005], [10.883, 9.792, 5.957], [5.209, 8.526, 1.708], [5.805, 11.33, 4.044], [9.112, 0.118, 2.027], [2.352, 7.996, 8.238], [4.393, 6.485, 10.982], [8.018, 6.92, 9.831], [1.936, 12.33, 2.754], [7.966, 5.191, 8.144], [5.592, 5.303, 7.574], [4.909, 10.605, 0.517], [6.36, 11.033, 6.353], [8.258, 9.478, 12.059], [6.258, 11.81, 9.6], [11.782, 1.894, 8.648], [1.543, 5.512, 4.9], [10.546, 11.027, 10.888], [9.028, 2.277, 7.323], [7.108, 7.344, 5.092], [0.792, 7.161, 6.483], [10.943, 1.245, 11.451], [9.078, 7.291, 1.609], [7.953, 11.908, 7.868], [2.454, 0.214, 4.989], [4.244, 4.676, 9.439], [9.595, 8.643, 9.416], [11.245, 6.069, 6.828], [1.282, 1.743, 1.781], [5.664, 8.846, 6.186], [2.184, 10.413, 8.161], [0.61, 7.189, 12.076]]}}, "structure_relaxed_by_dft": {"cubic_cell_side_angstrom": 12.629, "positions_angstrom": {"H": [[3.797, 5.089, 2.832], [0.742, 11.407, 10.662], [12.389, 1.895, 1.571], [6.548, 2.663, 9.563], [3.386, 2.453, 11.99], [1.889, 0.599, 11.563], [9.264, 4.303, 10.959], [3.953, 10.138, 12.039], [0.456, 8.402, 0.214], [7.85, 1.565, 12.249], [9.635, 3.529, 1.018], [2.518, 5.068, 0.98], [7.37, 0.908, 4.715], [0.324, 4.18, 0.52], [0.261, 5.8, 9.501], [10.21, 6.89, 4.207], [1.24, 0.986, 8.522], [3.68, 3.009, 4.59], [5.777, 9.239, 10.356], [5.707, 5.462, 1.242], [2.694, 9.033, 11.082], [3.061, 3.195, 7.813], [10.597, 5.411, 10.038], [11.988, 8.468, 9.297], [0.828, 3.609, 8.331], [2.775, 4.734, 8.996], [6.244, 4.274, 4.546], [7.574, 3.746, 2.242], [8.393, 2.169, 10.485], [11.645, 10.772, 11.881], [12.518, 1.819, 4.41], [11.997, 12.159, 6.376], [3.421, 12.51, 10.201], [10.528, 2.05, 12.621], [4.378, 3.289, 9.977], [12.282, 0.709, 11.59], [11.892, 6.813, 11.545], [1.685, 2.816, 2.66], [10.112, 8.525, 5.817], [4.868, 0.693, 2.093]], "N": [[9.085, 1.683, 2.886], [10.896, 2.333, 10.07], [3.25, 2.436, 7.168], [9.491, 9.681, 10.879], [9.82, 4.421, 3.455], [0.328, 0.649, 8.828], [9.843, 0.178, 5.135], [8.961, 2.779, 5.627], [10.589, 1.517, 7.481], [11.182, 7.849, 9.357], [11.232, 11.121, 9.298], [1.406, 3.864, 5.513], [0.022, 3.189, 7.882], [7.901, 1.087, 7.814], [9.785, 12.548, 11.369], [12.097, 1.947, 5.324], [11.277, 4.566, 5.904], [8.864, 3.672, 8.397]], "Si": [[4.094, 9.743, 4.761], [8.755, 1.4, 4.575], [6.443, 1.422, 8.761], [5.628, 5.464, 5.21], [0.3, 11.595, 9.255], [0.258, 6.287, 2.965], [0.56, 10.598, 1.673], [4.689, 7.549, 7.826], [10.503, 6.003, 3.031], [10.946, 11.159, 2.362], [9.701, 4.302, 5.188], [9.886, 11.181, 4.473], [4.452, 1.227, 7.534], [11.493, 6.149, 9.122], [3.356, 8.191, 3.196], [9.33, 9.633, 1.53], [12.503, 3.391, 6.167], [0.935, 8.619, 3.038], [2.658, 1.309, 12.613], [1.069, 5.4, 0.951], [5.829, 7.864, 9.785], [4.735, 0.027, 5.576], [8.901, 6.249, 6.256], [2.62, 2.588, 5.556], [2.178, 10.715, 5.876], [3.841, 12.47, 1.416], [6.749, 11.248, 11.816], [7.97, 10.916, 3.178], [8.383, 0.186, 12.417], [9.004, 3.347, 2.34], [11.176, 0.723, 6.068], [0.48, 9.187, 5.303], [7.827, 7.139, 12.194], [3.657, 5.987, 4.017], [5.643, 6.636, 0.32], [3.939, 11.921, 8.916], [2.371, 7.646, 10.624], [7.336, 8.291, 2.878], [10.042, 10.553, 8.08], [9.352, 3.174, 10.012], [10.894, 9.783, 5.988], [5.191, 8.526, 1.684], [5.826, 11.3, 4.07], [9.137, 0.124, 1.998], [2.338, 8.006, 8.265], [4.386, 6.465, 10.987], [8.02, 6.948, 9.825], [1.89, 12.265, 2.751], [7.957, 5.215, 8.149], [5.574, 5.319, 7.599], [4.894, 10.597, 0.475], [6.354, 11.028, 6.354], [8.234, 9.48, 12.064], [6.239, 11.838, 9.587], [11.79, 1.915, 8.648], [1.552, 5.528, 4.921], [10.553, 11.042, 10.925], [9.039, 2.287, 7.318], [7.119, 7.369, 5.109], [0.799, 7.181, 6.499], [10.922, 1.257, 11.438], [9.099, 7.278, 1.581], [7.951, 11.921, 7.863], [2.447, 0.228, 4.959], [4.214, 4.663, 9.431], [9.644, 8.654, 9.455], [11.252, 6.073, 6.833], [1.222, 1.688, 1.793], [5.668, 8.847, 6.225], [2.19, 10.439, 8.168], [0.606, 7.122, 12.088]]}}, "run_times": ["melt and quenches on learned NEPs in LAMMPS, and an anneal on PET-MAD-S 1.6, 6 runs (129 atoms): 6,874 to 8,551 s each on 4 vCPUs (AMD EPYC).", "r²SCAN+rVV10 relaxation in VASP, 6 runs (129 atoms): 589 to 2,781 s each on 16 vCPUs (AMD EPYC, Intel Xeon).", "r²SCAN response to a field in VASP, 4 runs (129 atoms): 1,698 to 3,435 s each on 16 vCPUs (AMD EPYC).", "r²SCAN+rVV10 force constants in VASP, 4 runs (129 atoms): 968 to 1,192 s each on 16 vCPUs (AMD EPYC).", "r²SCAN+rVV10 elastic constants in VASP, 6 runs (129 atoms): 919 to 3,830 s each on 16 vCPUs (AMD EPYC, Intel Xeon).", "HSE06 levels in VASP, 4 runs (129 atoms): 145 to 189 s each on 16 vCPUs (AMD EPYC).", "r²SCAN optical spectrum in VASP, 4 runs (129 atoms): 879 to 1,558 s each on 16 vCPUs (AMD EPYC, Intel Xeon)."]}